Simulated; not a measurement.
{"formula": "La2AuIn8", "space_group": "P4/mmm", "property": "plasma frequency and Fermi velocity", "method": {"name": "r²SCAN", "program": "The DFT code and BoltzTraP2 26.3.1", "known_error": "In our tests on 28 metals, its plasma frequencies missed the measured ones by 13% in the median and were mostly too high, most of all in the magnets Fe and FeSn, at 1.7 and 2.6 times the measured."}, "notes": ["BoltzTraP2 interpolated the bands from 1245 irreducible k-points. The sums over the Fermi surface are at 300 K, without spin–orbit coupling. The plasma frequency is Drude's, unscreened. All electrons are taken to have one mean free path λ, which isn't calculated. Correlations that make electrons heavier are left out."], "structure": {"cell": {"a": 4.822, "c": 12.379}, "sites": [["La", "2g", 0, 0, 0.3096], ["Au", "1a", 0, 0, 0], ["In", "2e", 0, 0.5, 0.5], ["In", "2h", 0.5, 0.5, 0.3072], ["In", "4i", 0, 0.5, 0.1261]], "relaxed_in": "r²SCAN", "starting_structure": "a calculated one from the Alexandria database"}, "values": {"plasma_frequency_eV": 4.38, "rms_fermi_velocity_1e5_m_per_s": 6.73, "resistivity_times_mean_free_path_1e-16_ohm_m2": 18.6, "lowest_plasma_frequency_eV": 3.36, "highest_plasma_frequency_eV": 4.81, "resistivity_times_mean_free_path_along_best_axis_1e-16_ohm_m2": 16.0, "resistivity_times_mean_free_path_along_worst_axis_1e-16_ohm_m2": 27.3}, "ground_state": {"method": "r²SCAN", "program": "dft", "energy_above_hull_meV_per_atom": 20, "magnetic_order": "none"}, "notes_on_the_results": {"notes": ["The plasma frequency is 4.81 eV in the ab plane and 3.36 along c, with a root mean square of 4.38. On their own k-mesh, these sums have 0.42 states per eV and atom at the Fermi level.", "The resistivity times λ is 16.0 × 10⁻¹⁶ Ω m² in the ab plane and 27.3 along c, with a harmonic mean of 18.6."]}, "run_times": {"this_property": ["r²SCAN single point with band energies (11 atoms, 144 k-points, bands at 40 k-points): 24 s on 4 vCPUs (AMD EPYC).", "r²SCAN single point with band energies, 8 runs (11 atoms, 144 k-points): from 13 s (bands at 84 k-points) to 51 s (bands at 1,245 k-points) on 16 vCPUs (AMD EPYC), summing to 4.0 min.", "BoltzTraP2, band interpolation and Boltzmann transport, 5 runs (11 atoms, 6 bands): from 6 s (40 irreducible k-points) to 21 s (1,245 irreducible k-points) on 4 vCPUs (AMD EPYC), summing to 50 s.", "Together these used 69 vCPU-minutes."]}}